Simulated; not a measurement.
{"formula": "Sr2NiCuN", "space_group": "P4/mmm", "property": "relaxed structure and formation energy", "method": {"name": "r²SCAN", "program": "dft", "known_error": "On magnetic metals in our tests, it missed measured formation enthalpies by 0.08 eV per atom and volumes by 2% on average. Its competing phases and elements may have used any of our builds. Put on one zero, their energies agreed within 0.13 meV per atom in nine of ten, but about one magnetic run in fifty ended in another state."}, "notes": ["A learned potential took the relaxation's first steps, and DFT finished it. No distortion of lower symmetry was looked for, except any that an order of spins or orbitals brings, so the crystal may be unstable against one.", "The hull is built from a list of measured and predicted phases of these elements, in the same method. Most of those were relaxed by a learned potential and then loosely by DFT, which in a few left the potential's cell as it was.", "In our tests the cohesive energies of 22 transition metals missed by 0.4 eV per atom on average, and a compound carries its elements' errors in proportion.", "The states at the Fermi level are averaged over about 0.1 eV.", "Our list of phases has no other structure of this formula, so none was compared."], "caution": "Some of these results are doubtful; see the notes after them.", "values": {"formation_energy_eV_per_atom": -0.337, "energy_above_hull_meV_per_atom": 83, "cohesive_energy_eV_per_atom": 3.72, "band_gap_eV": 0.0, "states_at_fermi_level_per_eV_per_atom": 0.47, "unenhanced_sommerfeld_coefficient_mJ_per_K2_per_mol_of_atoms": 1.12, "density_g_per_cm3": 5.09, "volume_Å3_per_atom": 20.34, "magnetic_order": "ferromagnetic", "kind_of_order_is_decided_in_this_method": false, "net_moment_μB_per_formula_unit": 0.35, "dimensions_of_bonding": 3, "is_polar": false, "nearest_neighbours_Å": {"Ni–N": 1.79, "Sr–N": 2.67, "Sr–Cu": 3.21}, "neighbours": {"Sr": "2 N at 2.67 Å (180° apart), 4 Ni at 3.21 Å and 4 Cu at 3.21 Å", "Ni": "2 N at 1.79 Å (180° apart) and 8 Sr at 3.21 Å", "Cu": "8 Sr at 3.21 Å", "N": "2 Ni at 1.79 Å (180° apart) and 4 Sr at 2.67 Å [NNi₂Sr₄ octahedron]"}, "shortest_distances_of_other_pairs_Å": {"Sr–Sr": 3.58, "Ni–Ni": 3.58, "Cu–Cu": 3.58, "Ni–Cu": 3.77}, "lowest_mixture_of_other_formulas": [{"formula": "Sr2N", "space_group": "R-3m", "share_of_atoms": 0.35, "formation_energy_eV_per_atom": -0.683, "structure_is_from": "the Materials Project"}, {"formula": "SrNiN", "space_group": "Pnma", "share_of_atoms": 0.25, "formation_energy_eV_per_atom": -0.643, "structure_is_from": "the Materials Project"}, {"formula": "SrNiCu12", "space_group": "Fm-3c", "share_of_atoms": 0.233, "formation_energy_eV_per_atom": -0.049, "structure_is_by_analogy": true}, {"formula": "Sr2Ni3", "space_group": "P-3m1", "share_of_atoms": 0.167, "formation_energy_eV_per_atom": -0.048, "structure_is_from": "OQMD"}], "energy_above_that_mixture_meV_per_atom": 83}, "structure": {"cell": {"a": 5.332, "c": 3.577}, "sites": [["Sr", "2e", 0, 0.5, 0.5], ["Ni", "1a", 0, 0, 0], ["Cu", "1c", 0.5, 0.5, 0], ["N", "1b", 0, 0, 0.5]], "relaxed_in": "r²SCAN", "before_relaxation": {"source": "a calculated one from the Alexandria database", "space_group": "P4/mmm", "cell": {"a": 5.367, "c": 3.59}, "sites": [["Sr", "2e", 0, 0.5, 0.5], ["Ni", "1a", 0, 0, 0], ["Cu", "1c", 0.5, 0.5, 0], ["N", "1b", 0, 0, 0.5]]}}, "notes_on_the_results": {"notes": ["Another state ties with parallel spins, which are shown by convention.", "The formation energy is relative to fcc Sr (ferromagnetic in r²SCAN, unlike the real metal; the moments lower that metal by about 8 meV per Sr atom), ferromagnetic fcc Ni, fcc Cu and N₂ molecules.", "The magnetic order is undecided, since the lowest states are too close to rank with confidence. DFT often gives a metal weak moments that the real one lacks, so this one's may not be real."]}, "run_times": {"relaxation_and_ground_state": ["The learned potential PET-OMat, first guess at the structure, which DFT may not use (5 atoms): 9 s on 4 vCPUs (AMD EPYC).", "r²SCAN single point, 19 runs: from 6 s (5 atoms, 300 k-points, light settings) to 31 s (10 atoms, 160 k-points, spin-polarised, light settings) on 4 vCPUs, summing to 4.9 min.", "r²SCAN single point, 2 runs (spin-polarised): 13 s (10 atoms, 448 k-points) and 22 s (20 atoms, 100 k-points, light settings) on 16 vCPUs (AMD EPYC).", "r²SCAN relaxation, 2 runs (5 atoms, 5 steps): 16 s (896 k-points) and 20 s (350 k-points, spin-polarised) on 4 vCPUs.", "r²SCAN relaxation, 2 runs (spin-polarised, 5 steps): 14 s (5 atoms, 882 k-points) and 29 s (10 atoms, 448 k-points) on 16 vCPUs (AMD EPYC).", "r²SCAN single point with band energies (5 atoms, 896 k-points, bands at 213 k-points, spin-polarised): 7 s on 16 vCPUs (AMD EPYC).", "Together these used 45 vCPU-minutes."]}}